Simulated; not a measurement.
{"formula": "La2Zr2O5Se2", "space_group": "I4/mmm", "property": "spin–orbit splittings at the band edges", "method": {"name": "r²SCAN with spin–orbit coupling", "program": "dft", "known_error": "In our tests on 11 semiconductors with no atom heavier than tellurium, r²SCAN's split-off energies were typically 5% under the measured ones (in Carrier and Wei, arXiv:cond-mat/0403409), while its gaps are usually too narrow, and its spin splittings have had only one test against measurement (Sakano et al., arXiv:1205.3005)."}, "notes": ["The bands, and so the gap, were made self-consistent with spin–orbit coupling, with no atom moved.", "The crystal has an inversion, which with time reversal keeps every level twofold, so no band's spins are split.", "The remaining notes are on the crystal's structure and ground state.", "The gap in r²SCAN is typically 20 to 30% too narrow, by our tests."], "caution": "Some of these results are doubtful; see the notes after them.", "structure": {"cell": {"a": 4.078, "c": 24.887}, "sites": [["La", "4e", 0, 0, 0.3352], ["Zr", "4e", 0, 0, 0.0783], ["O", "2a", 0, 0, 0], ["O", "8g", 0, 0.5, 0.0995], ["Se", "4e", 0, 0, 0.2041]], "relaxed_in": "r²SCAN", "starting_structure": "a calculated one from the Alexandria database"}, "values": {"r²SCAN_gap_without_the_coupling_eV": 2.25, "r²SCAN_gap_with_the_coupling_eV": 2.1, "valence_top_at": "Γ", "conduction_bottom_at": "Γ", "valence_spin_splitting_meV": 0, "valence_spin_splitting_coefficient_α_eV_Å": 0, "conduction_spin_splitting_meV": 0, "conduction_spin_splitting_coefficient_α_eV_Å": 0}, "ground_state": {"method": "r²SCAN", "program": "dft", "energy_above_hull_meV_per_atom": 15, "magnetic_order": "none"}, "notes_on_the_results": {"notes": ["Without the coupling, the valence edge at Γ has three levels within 329 meV. With it, the second pair of levels there lies 196 meV lower than the first, and the third 601 meV lower. The closest fit to one threefold level has a split-off energy of 411 meV. That doesn't count as a value, since levels so far apart may be unrelated, and fit by chance.", "Without the coupling, the conduction edge at Γ has three levels within 37 meV. With it, the second pair of levels there lies 29 meV higher than the first, and the third 38 meV higher. The closest fit to one threefold level has a split-off energy of under 1 meV. That doesn't count as a value, since they may be unrelated f levels of La."]}, "run_times": {"this_property": ["r²SCAN+SOC single point with band energies (11 atoms, 49 k-points, with a search for the band edges over many further k-points): 15 s on 16 vCPUs (AMD EPYC)."]}}